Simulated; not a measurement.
{"series": "exchange with a surface group, as the crystal changes (reaction: GeCl₄(g) + H* → GeCl₃* + HCl(g); face: (001)-2×1; cover of the other sites: H)", "what_changes": "the crystal", "about": "These values are gathered from the members' own records, and the series may have further members that aren't given here. A pair of members is compared in the methods that have both. The methods disagree on it if two put it in opposite orders, each by more than any stated margin, and it's otherwise too close to tell if one is within that margin. Signs are counted likewise. A percentage is null where the mean size is within the margin. Agreement between methods doesn't show that they're right.", "quantities": [{"quantity": "the reaction energy, in eV", "methods_and_checks": [{"for": ["Ge, at a surface Ge atom"], "about": "Plane-wave PAW DFT on slabs in the DFT code, with no zero-point terms. A learned potential proposed the structures, r²SCAN+rVV10 converged them, and any other method is a single point on those. This sort of step hasn't been checked against measurements. Where 17 of our saddles' energies from the gas were set against experiments, mostly for small molecules on silicon and metals, r²SCAN+rVV10 was off by 0.38 eV on average (70% of their mean size), and too low in 16. On the same structures the error was 0.30 eV (55%) in rev-vdW-DF2, 0.28 eV (51%) in RPBE. RPBE has no dispersion term, so can put a state that dispersion binds, as it does a large adsorbed molecule, far too high. The methods' agreement is therefore also counted without it."}, {"for": ["Si, at a surface Si atom"], "about": "Plane-wave PAW DFT on slabs in the DFT code, with no zero-point terms. A learned potential proposed the structures, r²SCAN+rVV10 converged them, and any other method is a single point on those. This sort of step hasn't been checked against measurements. Where 17 of our saddles' energies from the gas were set against experiments, mostly for small molecules on silicon and metals, r²SCAN+rVV10 was off by 0.38 eV on average (70% of their mean size), and too low in 16. On the same structures the error was 0.30 eV (55%) in rev-vdW-DF2, 0.28 eV (51%) in RPBE. RPBE has no dispersion term, so can put a state that dispersion binds, as it does a large adsorbed molecule, far too high. The methods' agreement is therefore also counted without it. A value “on a cluster” is a hybrid's on the slab, corrected to the named method on a cluster that is cut from it, and so isn't independent of that hybrid's."}], "members": [{"member": "Ge, at a surface Ge atom", "r²SCAN+rVV10": -0.46, "HSE06-D3(BJ)": -0.72, "rev-vdW-DF2": -0.55, "RPBE": 0.01, "ωB97M-V": -0.53}, {"member": "Si, at a surface Si atom", "r²SCAN+rVV10": -0.25, "CCSD(T) on a cluster": -0.35, "HSE06-D3(BJ)": -0.52, "rev-vdW-DF2": -0.36, "RPBE": 0.21, "ωB97M-V": -0.33}], "agreement": {"margin": 0.03, "all methods but RPBE and CCSD(T) on a cluster": {"on_each_member's_sign": {"agree": 2, "disagree": 0}, "on_each_pair's_order": {"agree": 1, "disagree": 0}}, "all methods": {"on_each_member's_sign": {"agree": 0, "disagree": 1, "too_close_to_tell": 1}, "on_each_pair's_order": {"agree": 1, "disagree": 0}}, "HSE06-D3(BJ) against r²SCAN+rVV10": {"on_each_member's_sign": {"agree": 2, "disagree": 0}, "on_each_pair's_order": {"agree": 1, "disagree": 0}, "mean_difference": -0.265, "mean_absolute_difference_as_percent_of_the_mean_size": 74.6, "mean_absolute_difference_in_changes_between_members_as_percent_of_their_mean_size": 4.8}, "rev-vdW-DF2 against r²SCAN+rVV10": {"on_each_member's_sign": {"agree": 2, "disagree": 0}, "on_each_pair's_order": {"agree": 1, "disagree": 0}, "mean_difference": -0.1, "mean_absolute_difference_as_percent_of_the_mean_size": 28.2, "mean_absolute_difference_in_changes_between_members_as_percent_of_their_mean_size": 9.5}, "ωB97M-V against r²SCAN+rVV10": {"on_each_member's_sign": {"agree": 2, "disagree": 0}, "on_each_pair's_order": {"agree": 1, "disagree": 0}, "mean_difference": -0.075, "mean_absolute_difference_as_percent_of_the_mean_size": 21.1, "mean_absolute_difference_in_changes_between_members_as_percent_of_their_mean_size": 4.8}, "RPBE against r²SCAN+rVV10": {"on_each_member's_sign": {"agree": 0, "disagree": 1, "too_close_to_tell": 1}, "on_each_pair's_order": {"agree": 1, "disagree": 0}, "mean_difference": 0.465, "mean_absolute_difference_as_percent_of_the_mean_size": 131.0, "mean_absolute_difference_in_changes_between_members_as_percent_of_their_mean_size": 4.8}}}]}